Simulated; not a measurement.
{"formula": "Fe2Ir6Zn", "space_group": "P4_2/mnm", "property": "Bader charges", "method": {"name": "r²SCAN, with Bader's analysis of the density", "program": "our DFT code", "known_error": "In our tests on over 100 crystals, our DFT code's and VASP's mean charges of an element differed by 0.01 e in the median, and by about 0.3 e at most, in perchlorates, where our DFT code's match a calculation with all the electrons."}, "notes": ["Sites are numbered by element in the order of the structure's list, and are given only where an element's atoms differ by 0.05 e or more.", "A Bader charge is not an oxidation state: in a salt it's usually smaller, and in an alloy it also counts how the atoms share the space.", "Our own script averages the atoms' charges, and gives any maximum of the density on a bond between two like atoms of a non-metal or metalloid to those atoms.", "Electrons between the atoms, as in an electride, count as an atom's unless the density has a maximum there.", "The values leave out spin–orbit coupling.", "The remaining notes are on the crystal's structure and ground state.", "r²SCAN puts the magnetic metals Cr, Fe and Co too low in energy beside many of their compounds, so one that has been made can seem unstable, most of all where that element is among its competing phases.", "r²SCAN can give a metal moments that are too large, or that the real one lacks, and can choose the wrong order."], "caution": "The crystal's structure or ground state is in some doubt; see the notes after the results.", "values": {"mean_charges_e": {"Fe": 0.78, "Ir": -0.35, "Zn": 0.53}, "charges_of_unlike_sites_e": {"Ir1": -0.46, "Ir2": -0.3}, "mean_basin_volumes_Å3": {"Fe": 9.6, "Ir": 15.8, "Zn": 10.3}}, "structure": {"cell": {"a": 8.062, "c": 3.821}, "sites": [["Fe", "4f", 0.3282, 0.3282, 0], ["Ir", "4g", 0.3319, 0.6681, 0], ["Ir", "8i", 0.0033, 0.6651, 0], ["Zn", "2a", 0, 0, 0]], "relaxed_in": "r²SCAN", "starting_structure": "a calculated one from the Alexandria database"}, "ground_state": {"method": "r²SCAN", "program": "our DFT code", "energy_above_hull_meV_per_atom": 95, "magnetic_order": "ferromagnetic", "kind_of_order_is_decided_in_this_method": false}, "notes_on_the_results": {"notes": ["The remaining notes are on the crystal's structure and ground state.", "The magnetic order is undecided, since the lowest states are too close to rank with confidence."]}, "run_times": {"this_property": ["Our DFT code, r²SCAN single point with Bader charges (18 atoms, 350 k-points, spin-polarised): 76 s on 16 vCPUs (Intel Xeon)."]}}